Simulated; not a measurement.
{"material": "Cmcm TiSi₂(021) on P-6m2 NbN(10-10)", "family": "joints between two conductors", "design": {"substrate": "NbN P-6m2", "film": "TiSi2 Cmcm", "fit": 1}, "method": "One abrupt interface between two stoichiometric slabs in vacuum, at 0 K, with the film strained to the substrate. Each crystal was relaxed beforehand in r²SCAN+rVV10 in VASP. The learned potential PET-MAD ranked its faces and endings, and with D3 chose the arrangement, and but for a ferromagnet set the film's thinning and inner displacements and each slab's far face, which DFT holds as they are. r²SCAN+rVV10 in our DFT code (PAW, 480 eV, dipole correction) relaxed up to 6 Å on each side of the interface, and the same atoms of each slab alone, for up to three pairs of endings. The values are those of the pair with the highest work of separation less what its two cuts cost in the potential.", "check_against_measurements": {"summary": "The works were compared with published values for 30 pairs. The 6 pairs of solid elements, whose values rest on estimated surface energies, were 0.27 J/m² off (root mean square), but the 24 of a metal on a carbide, nitride or boride, mostly measured as liquid drops and then raised by 28% (the median by which the solid metals' calculated surface energies exceed their liquids' measured surface tensions), were 1.3 J/m² too high on average, and their differences hardly beat predicting none (1.15 against 1.26 J/m²). The work functions of 41 faces, nearly all of elements, were 0.31 eV off, and 0.11 eV too low on average. Works between other compounds, and the distance, are unchecked. About a fifth of the library was added after this comparison: most of its magnets, ordered alloys and semimetals, every crystal of over 24 atoms, and those with Pr, Nd or a noble gas.", "properties": {"work of separation": {"bar": "missed, with an error in a change of 1.18 J/m², against a bar of 0.45 and 1.44 for predicting no change", "least_change_taken_as_resolved": "1.45 J/m²"}, "contact potential": {"bar": "missed, with an error in a change of 0.41 eV, against a bar of 0.30 and 0.82 for predicting no change", "least_change_taken_as_resolved": "0.45 eV"}}}, "warnings": ["Nothing tests whether the two crystals would react, or whether this interface could be grown. Other faces, endings or oxygen contents can give very different values."], "substrate": {"formula": "NbN", "space_group": "P-6m2", "lattice_lengths_A": [2.948, 2.948, 2.873], "face": "(10-10)", "cells_in_the_ending": 1, "outer_planes_before_relaxing": "N, Nb at 0.9 Å, N at 2.6 Å", "bare_work_function_eV": 5.63}, "film": {"formula": "TiSi2", "space_group": "Cmcm", "lattice_lengths_A": [3.522, 13.501, 3.563], "face": "(021)", "cells_in_the_ending": 1, "outer_planes_before_relaxing": "Si, Si at 0.4 Å, Ti₂ at 1.2 Å, Si at 1.9 Å", "bare_work_function_eV": 4.78}, "fit": "3 cells of TiSi₂(021) on 9 of NbN(10-10), with [3-12] along [1-210], in 76.2 Å² and 162 atoms; the film is strained by −0.6% and −5.0% in the plane and +1.3% along its normal", "values": {"work_of_separation_J_per_m2": 1.83, "shortest_distance_across_A": 1.76, "contact_potential_eV": -0.85}, "standard_errors": {}, "definitions": {"work_of_separation_J_per_m2": "The energy to part the interface into two relaxed slabs, with the film still strained.", "shortest_distance_across_A": "The shortest distance between an atom of the substrate and one of the film.", "contact_potential_eV": "The film's work function less the substrate's, on the bare faces that join."}, "search": ["the learned potential PET-MAD, with D3's dispersion, relaxed 32 placings, and has a work of separation of 2.26 J/m² for this one", "NbN ends, before relaxing and in one cell of its face, in N, Nb at 0.9 Å, N at 2.6 Å", "TiSi₂ ends, before relaxing and in one cell of its face, in Si, Si at 0.4 Å, Ti₂ at 1.2 Å, Si at 1.9 Å"], "other_endings": [], "bonding": "shortest distance across 1.76 Å (Si–N, the film's atom first); contacts within 1.17 times their covalent radii and 0.7 Å of both atoms' shortest: Si–N 7.9 per nm² at 1.76–2.08 Å, Ti–N 3.9 per nm² at 2.05–2.53 Å, Si–Nb 1.3 per nm² at 2.78 Å", "structure": {"cell_A": [[0.0, 8.844, 0.0], [-8.618, -2.948, 0.0], [0.0, 0.0, 38.4]], "symbols": "Nb N Nb N Nb N Nb N Nb N Nb N Nb N Nb N Nb N Nb N Nb N Nb N Nb N Nb N Nb N Nb N Nb N Nb N Nb N Nb N Nb N Nb N Nb N Nb N Nb N Nb N Nb N Nb N Nb N Nb N Nb N Nb N Nb N Nb N Nb N Nb N Nb N Nb N Nb N Nb N Nb N Nb N Nb N Nb N Nb N Si Si Ti Ti Si Si Si Si Ti Ti Si Si Si Si Ti Ti Si Si Si Si Ti Ti Si Si Si Si Ti Ti Si Si Si Si Ti Ti Si Si Si Si Ti Ti Si Si Si Si Ti Ti Si Si Si Si Ti Ti Si Si Si Si Ti Ti Si Si Si Si Ti Ti Si Si Si Si Ti Ti Si Si", "substrate_atoms": 90, "positions_from_the_learned_potential_A": [[-5.75, 2.95, 7.08], [-4.31, 1.47, 7.92], [-5.75, 1.47, 9.6], [-4.31, -0.0, 10.46], [-5.75, 2.95, 12.17], [-4.31, 1.47, 13.02], [-5.74, 1.47, 14.71], [-4.29, -0.0, 15.56], [-5.72, 0.04, 17.25], [-4.3, 1.4, 18.06], [-5.75, 5.89, 7.08], [-4.31, 4.42, 7.92], [-5.75, 4.42, 9.6], [-4.31, 2.95, 10.46], [-5.75, 5.9, 12.17], [-4.31, 4.42, 13.02], [-5.75, 4.42, 14.72], [-4.31, 2.94, 15.56], [-5.74, 2.9, 17.26], [-4.41, 4.39, 18.12], [-5.75, -0.0, 7.08], [-4.31, 7.37, 7.92], [-5.75, -1.48, 9.6], [-4.31, 5.9, 10.46], [-5.75, -0.0, 12.17], [-4.31, -1.47, 13.02], [-5.74, -1.48, 14.71], [-4.3, 5.89, 15.56], [-5.75, 5.9, 17.23], [-4.31, 7.32, 17.94], [-2.87, 2.95, 7.08], [-1.44, 1.47, 7.92], [-2.87, 1.47, 9.6], [-1.44, -0.0, 10.46], [-2.87, 2.95, 12.17], [-1.44, 1.47, 13.02], [-2.87, 1.46, 14.73], [-1.43, 0.0, 15.62], [-2.87, -0.01, 17.32], [-1.53, 1.55, 18.1], [-2.87, 5.89, 7.08], [-1.44, 4.42, 7.92], [-2.87, 4.42, 9.6], [-1.44, 2.95, 10.46], [-2.87, 5.9, 12.17], [-1.44, 4.42, 13.02], [-2.87, 4.42, 14.72], [-1.44, 2.94, 15.57], [-2.92, 2.94, 17.26], [-1.43, 4.39, 17.89], [-2.87, -0.0, 7.08], [-1.44, 7.37, 7.92], [-2.87, 7.37, 9.6], [-1.44, 5.9, 10.46], [-2.87, -0.0, 12.17], [-1.44, 7.37, 13.02], [-2.86, 7.37, 14.73], [-1.43, 5.9, 15.58], [-2.87, 5.88, 17.28], [-1.46, 7.33, 18.09], [-0.0, 2.95, 7.08], [-7.18, -1.48, 7.92], [-0.0, 1.47, 9.6], [-7.18, 5.9, 10.46], [0.0, 2.95, 12.17], [-7.18, -1.47, 13.02], [-0.0, 1.47, 14.74], [-7.2, 5.9, 15.58], [-8.61, 5.89, 17.42], [-7.13, -1.4, 17.95], [-0.0, 5.89, 7.08], [-7.18, 1.47, 7.92], [-0.0, 4.42, 9.6], [-7.18, -0.0, 10.46], [0.0, 5.9, 12.17], [-7.18, 1.47, 13.02], [-0.0, 4.43, 14.72], [-7.19, 0.01, 15.55], [-8.61, 0.01, 17.27], [-7.18, 1.52, 18.0], [-0.0, 8.84, 7.08], [-7.18, 4.42, 7.92], [-0.0, 7.37, 9.6], [-7.18, 2.95, 10.46], [0.0, 8.84, 12.17], [-7.18, 4.42, 13.02], [-0.0, 7.38, 14.75], [-7.19, 2.96, 15.56], [-8.61, 2.98, 17.32], [-7.08, 4.42, 18.04], [-6.51, 2.91, 31.32], [-4.57, 5.5, 30.97], [-0.25, 5.55, 30.29], [-7.07, 5.07, 29.99], [-5.58, -1.76, 29.43], [-6.67, 2.67, 28.99], [-5.37, 4.44, 28.19], [-0.78, 4.83, 27.8], [-7.94, 3.88, 27.12], [-6.09, 6.41, 26.84], [-7.5, 1.53, 26.21], [-5.75, 3.93, 25.85], [-4.46, 5.68, 25.0], [-8.46, 3.18, 24.65], [-6.99, 5.13, 23.94], [-5.14, -1.15, 23.72], [-6.55, 2.76, 22.97], [-4.71, 5.2, 22.7], [-0.6, 5.12, 21.85], [-7.56, 4.32, 21.37], [-6.02, 6.4, 21.11], [-7.11, 1.89, 20.07], [-5.78, 4.32, 19.53], [-4.09, 6.78, 19.61], [-3.63, 0.94, 31.32], [-1.7, 3.53, 30.97], [-6.0, 0.63, 30.29], [-4.2, 3.11, 29.99], [-2.71, 5.12, 29.43], [-3.8, 0.7, 28.99], [-2.5, 2.47, 28.19], [-6.52, -0.08, 27.8], [-5.07, 1.91, 27.12], [-3.21, 4.44, 26.84], [-4.62, -0.44, 26.21], [-2.88, 1.97, 25.85], [-1.59, 3.71, 25.0], [-5.59, 1.2, 24.64], [-4.14, 3.18, 23.97], [-2.28, 5.74, 23.72], [-3.74, 0.88, 22.93], [-1.97, 3.33, 22.65], [-6.37, 0.14, 21.87], [-4.7, 2.57, 21.32], [-3.21, 4.59, 20.77], [-4.32, 0.3, 20.33], [-2.33, 2.04, 19.7], [-1.02, 4.52, 19.58], [-0.76, 7.82, 31.32], [-7.44, -1.38, 30.97], [-3.12, 7.51, 30.29], [-1.32, 1.14, 29.99], [-8.45, 0.2, 29.43], [-0.93, 7.58, 28.99], [-8.24, -2.44, 28.19], [-3.65, 6.79, 27.8], [-2.2, -0.05, 27.12], [-0.34, 2.48, 26.84], [-1.75, 6.44, 26.21], [-0.0, 0.0, 25.85], [-7.33, -1.2, 25.0], [-2.72, -0.74, 24.63], [-1.28, 1.24, 23.95], [-8.04, 0.82, 23.73], [-0.82, 7.69, 23.0], [-7.67, -1.65, 22.75], [-3.48, 7.07, 21.86], [-1.78, 0.51, 21.43], [-0.22, 2.61, 21.05], [-1.44, 7.04, 20.17], [-8.38, -2.69, 20.09], [-6.78, -0.76, 19.58]], "relaxed_positions_A": [[-5.75, 2.95, 7.08], [-4.31, 1.47, 7.92], [-5.75, 1.47, 9.6], [-4.31, -0.0, 10.46], [-5.75, 2.95, 12.17], [-4.31, 1.47, 13.02], [-5.75, 1.47, 14.7], [-4.3, -0.0, 15.57], [-5.73, 0.04, 17.25], [-4.29, 1.39, 18.06], [-5.75, 5.89, 7.08], [-4.31, 4.42, 7.92], [-5.75, 4.42, 9.6], [-4.31, 2.95, 10.46], [-5.75, 5.9, 12.17], [-4.31, 4.42, 13.02], [-5.75, 4.42, 14.7], [-4.32, 2.93, 15.56], [-5.75, 2.92, 17.25], [-4.44, 4.4, 18.05], [-5.75, -0.0, 7.08], [-4.31, 7.37, 7.92], [-5.75, -1.48, 9.6], [-4.31, 5.9, 10.46], [-5.75, 0.0, 12.17], [-4.31, -1.47, 13.02], [-5.75, -1.47, 14.7], [-4.31, 5.88, 15.55], [-5.77, 5.89, 17.2], [-4.32, 7.3, 17.9], [-2.87, 2.95, 7.08], [-1.44, 1.47, 7.92], [-2.87, 1.47, 9.6], [-1.44, -0.0, 10.46], [-2.87, 2.95, 12.17], [-1.44, 1.47, 13.02], [-2.87, 1.47, 14.73], [-1.44, 0.0, 15.61], [-2.88, -0.01, 17.32], [-1.53, 1.54, 18.07], [-2.87, 5.89, 7.08], [-1.44, 4.42, 7.92], [-2.87, 4.42, 9.6], [-1.44, 2.95, 10.46], [-2.87, 5.9, 12.17], [-1.44, 4.42, 13.02], [-2.87, 4.42, 14.71], [-1.44, 2.94, 15.57], [-2.93, 2.94, 17.27], [-1.43, 4.39, 17.87], [-2.87, -0.0, 7.08], [-1.44, 7.37, 7.92], [-2.87, 7.37, 9.6], [-1.44, 5.9, 10.46], [-2.87, 0.0, 12.17], [-1.44, 7.37, 13.02], [-2.87, 7.37, 14.72], [-1.43, 5.9, 15.57], [-2.88, 5.87, 17.25], [-1.45, 7.33, 18.03], [-0.0, 2.95, 7.08], [-7.18, -1.48, 7.92], [-0.0, 1.47, 9.6], [-7.18, 5.9, 10.46], [0.0, 2.95, 12.17], [-7.18, -1.47, 13.02], [-0.01, 1.47, 14.73], [-7.19, 5.9, 15.56], [-8.62, 5.89, 17.38], [-7.15, -1.4, 17.94], [-0.0, 5.89, 7.08], [-7.18, 1.47, 7.92], [-0.0, 4.42, 9.6], [-7.18, -0.0, 10.46], [0.0, 5.9, 12.17], [-7.18, 1.47, 13.02], [-0.0, 4.42, 14.72], [-7.19, 0.01, 15.56], [-8.62, 0.01, 17.25], [-7.17, 1.53, 17.97], [-0.0, 8.84, 7.08], [-7.18, 4.42, 7.92], [-0.0, 7.37, 9.6], [-7.18, 2.95, 10.46], [0.0, 8.84, 12.17], [-7.18, 4.42, 13.02], [-0.0, 7.38, 14.73], [-7.19, 2.96, 15.56], [-8.6, 2.98, 17.29], [-7.1, 4.46, 17.98], [-6.5, 2.89, 31.44], [-4.56, 5.48, 31.08], [-0.24, 5.53, 30.41], [-7.06, 5.05, 30.1], [-5.57, -1.78, 29.54], [-6.67, 2.65, 29.11], [-5.36, 4.42, 28.3], [-0.77, 4.81, 27.92], [-7.93, 3.86, 27.23], [-6.08, 6.39, 26.95], [-7.49, 1.51, 26.32], [-5.74, 3.91, 25.97], [-4.45, 5.66, 25.11], [-8.44, 3.17, 24.76], [-6.98, 5.13, 24.04], [-5.12, -1.16, 23.79], [-6.54, 2.75, 23.06], [-4.71, 5.21, 22.8], [-0.59, 5.14, 21.88], [-7.52, 4.3, 21.37], [-5.95, 6.4, 21.15], [-7.09, 1.87, 19.99], [-5.71, 4.32, 19.51], [-4.02, 6.79, 19.59], [-3.63, 0.92, 31.44], [-1.69, 3.51, 31.08], [-5.99, 0.61, 30.41], [-4.19, 3.09, 30.1], [-2.7, 5.1, 29.54], [-3.79, 0.68, 29.11], [-2.49, 2.45, 28.3], [-6.52, -0.1, 27.92], [-5.06, 1.89, 27.23], [-3.21, 4.42, 26.95], [-4.62, -0.46, 26.32], [-2.87, 1.95, 25.97], [-1.58, 3.69, 25.11], [-5.57, 1.2, 24.75], [-4.11, 3.18, 24.08], [-2.26, 5.73, 23.82], [-3.71, 0.88, 23.01], [-1.93, 3.33, 22.74], [-6.35, 0.17, 21.89], [-4.68, 2.58, 21.38], [-3.16, 4.61, 20.91], [-4.29, 0.31, 20.35], [-2.23, 2.12, 19.7], [-1.02, 4.53, 19.58], [-0.75, 7.8, 31.44], [-7.44, -1.4, 31.08], [-3.12, 7.49, 30.41], [-1.32, 1.12, 30.1], [-8.44, 0.18, 29.54], [-0.92, 7.56, 29.11], [-8.23, -2.46, 28.3], [-3.64, 6.77, 27.92], [-2.19, -0.07, 27.23], [-0.34, 2.45, 26.95], [-1.74, 6.42, 26.32], [0.0, -0.02, 25.97], [-7.33, -1.22, 25.11], [-2.7, -0.74, 24.73], [-1.24, 1.24, 24.04], [-8.01, 0.82, 23.81], [-0.8, 7.69, 23.1], [-7.63, -1.64, 22.82], [-3.44, 7.06, 21.89], [-1.78, 0.55, 21.43], [-0.19, 2.64, 21.11], [-1.44, 7.08, 20.07], [-8.37, -2.69, 20.13], [-6.77, -0.76, 19.59]], "largest_force_eV_per_A": 0.067}, "run_times": ["structure search with the learned potential PET-MAD and D3 (162 atoms): 239 s on 16 vCPUs (AMD EPYC).", "r²SCAN+rVV10 relaxation of a slab in our DFT code, 3 runs (72 to 162 atoms): 47 to 186 s each on 16 vCPUs (AMD EPYC).", "r²SCAN+rVV10 single point of a slab in our DFT code, 3 runs (72 to 162 atoms): 26 to 248 s each on 16 vCPUs (AMD EPYC)."]}